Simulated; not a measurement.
{"formula": "CuInS2", "space_group": "I-42d", "property": "the optical frequencies, with the atoms that move in each", "method": {"name": "lattice dynamics at Γ, starting from the crystal as relaxed in vdW-DF3-opt2", "program": "VASP 6.6.1", "run_in": "vdW-DF3-opt2", "as_run": ["VASP calculated the vibrations at Γ from displacements in vdW-DF3-opt2, for the relaxed crystal."], "in_general": "The harmonic frequencies at the zone centre of the primitive cell are calculated in the ground state's own method and magnetic order, for a metal or an insulator. They leave out the longitudinal shift, anharmonicity and the rest of the zone, so they can't show that a crystal is stable. Against 15 or more crystals' measurements, r²SCAN's and HSE06's highest frequency was typically 2 or 3% off, more if soft. Our DFT code gives the force constants, or VASP the forces on displaced atoms, from which our own scripts take them. The scripts impose the crystal's symmetry and the acoustic sum rule, and find the modes."}, "notes": ["VASP calculated the vibrations at Γ from displacements in vdW-DF3-opt2, for the relaxed crystal."], "structure": {"cell": {"a": 5.534, "c": 11.156}, "sites": [["Cu", "4a", 0, 0, 0], ["In", "4b", 0, 0, 0.5], ["S", "8d", 0.2192, 0.25, 0.125]], "relaxed_in": "vdW-DF3-opt2", "starting_structure": "a measured one from the Crystallography Open Database"}, "values": {"lowest_optical_vibration_at_Γ_in_cm⁻¹": 67, "highest_vibration_at_Γ_without_the_longitudinal_shift_in_cm⁻¹": 310}, "notes_on_the_results": {"notes": ["Optical vibrations at Γ in cm⁻¹, each with the element that has the largest share of its kinetic energy: 67 (×2, 56% Cu), 75 (52% Cu), 82 (×2, 56% In), 89 (46% In), 139 (×2, 69% Cu), 154 (56% Cu), 234 (73% S), 242 (×2, 76% S), 276 (100% S), 276 (100% S), 287 (×2, 82% S), 298 (×2, 86% S), 300 (100% S), 308 (89% S), 310 (87% S).", "Each element's frequency in cm⁻¹, if one of its atoms moved in every primitive cell, all in step, with the other atoms held, as a root mean square over sites and directions: Cu 125, In 142 and S 263. The root mean square of all the frequencies at Γ, with the three acoustic ones as zero, is 209 cm⁻¹."]}, "run_times": {"this_calculation": ["VASP, vdW-DF3-opt2 forces in one displaced cell for Γ phonons, 7 runs (8 atoms, 600 k-points): 4.7 to 9.1 min each on 16 vCPUs, summing to 50 min."]}}